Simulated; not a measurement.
{"formula": "BaMn(SO4)2", "space_group": "P321", "property": "electronic permittivity and Born charges", "method": {"name": "HSE06 perturbation theory, with the ions held, on the structure from r²SCAN+U (U = 1.7 eV on Mn), in its magnetic order", "program": "dft", "known_error": "In our tests of HSE06 on 15 magnetic insulators, beside four in which it gave no value or didn't finish, the electronic permittivity was typically 6% from the measured one, and no crystal's mean error was much over 10%, except in two compounds of Eu, whose values were 20 and 51% too high."}, "notes": ["The indices and the reflectance, at normal incidence, hold well below the gap and above the vibrations, and the polarisability is by Clausius and Mossotti's relation. A single permittivity is a mean over directions, and the single index and the reflectance follow from the mean electronic permittivity. The principal indices are listed lowest first, and the birefringence is their spread.", "Tensors have x along a and y in the plane of a and b, and a Born tensor is that of the atom at its site's listed position, with a row for each direction of the field. An element's sites are numbered in the structure's order.", "The structure's stability wasn't tested in HSE06.", "The remaining notes are on the crystal's structure and ground state.", "In our tests on oxides of divalent Mn or Ni, the gap in r²SCAN with a U was mostly too narrow, by up to 1.8 eV.", "r²SCAN+U can choose the wrong magnetic order, or give one to a crystal that really has none."], "caution": "The crystal's structure or ground state is in some doubt; see the notes after the results.", "structure": {"cell": {"a": 5.106, "c": 7.653}, "sites": [["Ba", "1a", 0, 0, 0], ["Mn", "1b", 0, 0, 0.5], ["S", "2d", "1/3", "2/3", 0.2519], ["O", "2d", "1/3", "2/3", 0.0582], ["O", "6g", 0.112, 0.7527, 0.3128]], "relaxed_in": "r²SCAN+U (U = 1.7 eV on Mn)", "starting_structure": "a calculated one, made by putting other elements into a structure from the Materials Project or the Crystallography Open Database and relaxing it with the learned potential PET-OMat"}, "values": {"electronic_permittivity": 2.56, "refractive_index": 1.6, "principal_refractive_indices": [1.594, 1.601, 1.601], "birefringence": 0.007, "reflectance_below_the_gap": 0.053, "electronic_polarisability_Å3_per_formula_unit": 14.1, "electronic_permittivity_tensor": [[2.56, 0, 0], [0, 2.56, 0], [0, 0, 2.54]], "born_charges_e": [{"site": "Ba", "mean": 2.66, "tensor": [[2.68, 0, 0], [0, 2.68, 0], [0, 0, 2.63]]}, {"site": "Mn", "mean": 2.69, "tensor": [[2.54, 0, 0], [0, 2.54, 0], [0, 0, 2.99]]}, {"site": "S", "mean": 3.65, "tensor": [[3.86, 0.27, 0], [-0.27, 3.86, 0], [0, 0, 3.23]]}, {"site": "O1", "mean": -1.52, "tensor": [[-1.28, -0.03, 0], [0.03, -1.28, 0], [0, 0, -2.02]]}, {"site": "O2", "mean": -1.6, "tensor": [[-2.29, 0.55, 0.49], [0.61, -1.18, -0.17], [0.43, -0.18, -1.34]]}]}, "ground_state": {"method": "r²SCAN+U", "program": "dft", "energy_above_hull_meV_per_atom": 18, "magnetic_order": "ferromagnetic", "kind_of_order_is_decided_in_this_method": false}, "notes_on_the_results": {"notes": ["The remaining notes are on the crystal's structure and ground state.", "The magnetic order is undecided, since the lowest states are too close to rank with confidence.", "The gap depends on the order: in r²SCAN+U and on the same k-points, another state, with opposed spins and no net moment, has a gap that is 0.10 eV wider."]}, "run_times": {"this_property": ["HSE06 single point (12 atoms, 18 k-points, spin-polarised): 13 s on 16 vCPUs (Intel Xeon).", "HSE06 DFPT permittivity and Born charges with their ground state (12 atoms, 18 k-points, further k-points of its own for the field's response, spin-polarised): 46 s on 16 vCPUs (AMD EPYC).", "Together these used 16 vCPU-minutes."]}}